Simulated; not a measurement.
{"formula": "CaAgAsO4", "space_group": "I-4", "property": "spin–orbit splittings at the band edges", "method": {"name": "r²SCAN with spin–orbit coupling", "program": "dft", "known_error": "In our tests on 11 semiconductors with no atom heavier than tellurium, r²SCAN's split-off energies were typically 5% under the measured ones (in Carrier and Wei, arXiv:cond-mat/0403409), while its gaps are usually too narrow, and its spin splittings have had only one test against measurement (Sakano et al., arXiv:1205.3005)."}, "notes": ["The bands, and so the gap, were made self-consistent with spin–orbit coupling, with no atom moved.", "Coordinates of k are in the reciprocal axes of the conventional cell.", "The remaining notes are on the crystal's structure and ground state.", "r²SCAN puts Cu's and Ag's filled d levels too high, so such a compound's gap is typically 0.8 to 1.5 eV too narrow, and can close."], "structure": {"cell": {"a": 5.619, "c": 7.868}, "sites": [["Ag", "2a", 0, 0, 0], ["Ca", "2b", 0, 0, 0.5], ["As", "2c", 0, 0.5, 0.25], ["O", "8g", 0.1671, 0.3138, 0.3696]], "relaxed_in": "r²SCAN", "starting_structure": "a calculated one from the Alexandria database"}, "values": {"r²SCAN_gap_without_the_coupling_eV": 2.21, "r²SCAN_gap_with_the_coupling_eV": 2.17, "valence_top_at": "near k = (0.02, 0.02, 1)", "conduction_bottom_at": "Γ", "valence_spin_splitting_meV": 3, "valence_spin_splitting_coefficient_α_eV_Å": 0.05, "conduction_spin_splitting_meV": 0, "conduction_spin_splitting_coefficient_α_eV_Å": "under 0.05"}, "ground_state": {"method": "r²SCAN", "program": "dft", "energy_above_hull_meV_per_atom": 110, "magnetic_order": "none"}, "notes_on_the_results": {"notes": ["Without the coupling, neither edge is a threefold level that lies clear of the other bands, so no split-off energy is given.", "Spins at the valence edge: the band's two branches lie 3.4 meV apart. The edge lies 0.033 Å⁻¹ from the zone-boundary point k = (0, 0, 1), where time reversal makes them meet, and under 1 meV higher than the band there. Near that point they part by 2αk, with a linear coefficient α of 0.05 eV Å across [0 0 1] and next to nothing along it. The spins turn the opposite way to k as k goes round the point, in Dresselhaus's pattern. Their component along any one axis makes up at most 50% of their squared length, with each direction of k weighted by its splitting squared. Rashba's pattern makes up 0% of the spins' squared length, with the same weights.", "Spins at the conduction edge: the band's two branches lie within 1 meV of each other. Near Γ they have no splitting that is linear in k, or one with a coefficient under 0.05 eV Å.", "The remaining notes are on the crystal's structure and ground state.", "The crystal lies 110 meV per atom above another structure of this formula, one from the Materials Project in space group Cmcm."]}, "run_times": {"this_property": ["r²SCAN+SOC single point with band energies (7 atoms, 4×4×4 k-mesh, with a search for the band edges over many further k-points): 10 s on 16 vCPUs (AMD EPYC)."]}}